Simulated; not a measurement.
{"series": "GaN with n Sr on cation sites and n Ge on cation sites, in a cell of 48 formula units, stress-free", "what_changes": "the number n", "about": "These values are gathered from the members' own records, and the series may have further members that aren't given here. A pair of members is compared in the methods that have both. The methods disagree on it if two put it in opposite orders, each by more than any stated margin, and it's otherwise too close to tell if one is within that margin. Signs are counted likewise. A percentage is null where the mean size is within the margin. Agreement between methods doesn't show that they're right.", "quantities": [{"quantity": "the rock salt phase's energy over the wurtzite phase's, in meV per formula unit", "methods_and_checks": ["DFT, from structures that the learned potential PET-MAD proposed. Each semilocal functional has its own relaxations, and any other method is a single point on those of r²SCAN+rVV10. Rock salt's cations are always quasi-random. The nearest checks against measurements follow, for r²SCAN+rVV10. The dopant's share past which rock salt is lower than wurtzite, against where it first appears in films: 33% off on 4 values (mark 25%). This missed our marks. It's 49% against 35 to 40% in AlScN, 37% against 58% in ZnMgO, and 19% against 30% in AlCrN."], "members": [{"member": "n = 0 (Ga48N48)", "r²SCAN+rVV10": 891.3, "r²SCAN": 947.1, "PBEsol": 860.5, "LDA": 880.6, "HSE06": 955.1, "RPA@r²SCAN": 882.7}, {"member": "n = 2 (Ga44Sr2Ge2N48)", "r²SCAN+rVV10": 837.5, "r²SCAN": 891.1, "PBEsol": 793.8, "LDA": 811.6, "HSE06": 904.3}, {"member": "n = 4 (Ga40Sr4Ge4N48)", "note": "No value, as the rock salt phase distorted past our own limit of 0.40 Å rms."}, {"member": "n = 6 (Ga36Sr6Ge6N48)", "note": "No value, as the rock salt phase distorted past our own limit of 0.40 Å rms."}, {"member": "n = 8 (Ga32Sr8Ge8N48)", "note": "No value, as the rock salt phase distorted past our own limit of 0.40 Å rms."}, {"member": "n = 12 (Ga24Sr12Ge12N48)", "note": "No value, as the rock salt phase distorted past our own limit of 0.40 Å rms."}], "agreement": {"margin": 2.0, "all methods": {"on_each_member's_sign": {"agree": 2, "disagree": 0}, "on_each_pair's_order": {"agree": 1, "disagree": 0}}, "r²SCAN against r²SCAN+rVV10": {"on_each_member's_sign": {"agree": 2, "disagree": 0}, "on_each_pair's_order": {"agree": 1, "disagree": 0}, "mean_difference": 54.7, "mean_absolute_difference_as_percent_of_the_mean_size": 6.3, "mean_absolute_difference_in_changes_between_members_as_percent_of_their_mean_size": 4.1}, "PBEsol against r²SCAN+rVV10": {"on_each_member's_sign": {"agree": 2, "disagree": 0}, "on_each_pair's_order": {"agree": 1, "disagree": 0}, "mean_difference": -37.2, "mean_absolute_difference_as_percent_of_the_mean_size": 4.3, "mean_absolute_difference_in_changes_between_members_as_percent_of_their_mean_size": 24.0}, "LDA against r²SCAN+rVV10": {"on_each_member's_sign": {"agree": 2, "disagree": 0}, "on_each_pair's_order": {"agree": 1, "disagree": 0}, "mean_difference": -18.3, "mean_absolute_difference_as_percent_of_the_mean_size": 2.1, "mean_absolute_difference_in_changes_between_members_as_percent_of_their_mean_size": 28.3}, "HSE06 against r²SCAN+rVV10": {"on_each_member's_sign": {"agree": 2, "disagree": 0}, "on_each_pair's_order": {"agree": 1, "disagree": 0}, "mean_difference": 65.3, "mean_absolute_difference_as_percent_of_the_mean_size": 7.6, "mean_absolute_difference_in_changes_between_members_as_percent_of_their_mean_size": 5.6}}}, {"quantity": "the wurtzite phase's gap, in eV", "methods_and_checks": ["DFT, from structures that the learned potential PET-MAD proposed. Each semilocal functional has its own relaxations, and any other method is a single point on those of r²SCAN+rVV10. The gap counts a defect's level. The nearest checks against measurements follow. The HSE06 gap, against AlScN, AlBN, AlYN and ZnMgO films: 12% off on 13 values (mark 10%); the changes are 39% off; 7 of 8 go the right way. This missed our marks."], "members": [{"member": "n = 0 (Ga48N48)", "r²SCAN+rVV10": 2.37, "r²SCAN": 2.36, "PBEsol": 1.89, "LDA": 2.13, "HSE06": 3.26, "G₀W₀@r²SCAN": 3.6}, {"member": "n = 2 (Ga44Sr2Ge2N48)", "r²SCAN+rVV10": 1.91, "r²SCAN": 1.91, "PBEsol": 1.45, "LDA": 1.66, "HSE06": 2.86}, {"member": "n = 4 (Ga40Sr4Ge4N48)", "r²SCAN+rVV10": 1.48, "r²SCAN": 1.46, "PBEsol": 1.05, "LDA": 1.24, "HSE06": 2.4}, {"member": "n = 6 (Ga36Sr6Ge6N48)", "r²SCAN+rVV10": 0.92, "r²SCAN": 0.91, "PBEsol": 0.57, "LDA": 0.73, "HSE06": 1.78}, {"member": "n = 8 (Ga32Sr8Ge8N48)", "note": "The wurtzite phase isn't kept in r²SCAN.", "r²SCAN+rVV10": 0.98, "PBEsol": 0.63, "LDA": 0.79, "HSE06": 1.81}, {"member": "n = 12 (Ga24Sr12Ge12N48)", "r²SCAN+rVV10": 0.52, "r²SCAN": 0.53, "PBEsol": 0.21, "LDA": 0.34, "HSE06": 1.33}], "agreement": {"margin": 0.03, "all methods": {"on_each_member's_sign": {"agree": 6, "disagree": 0}, "on_each_pair's_order": {"agree": 14, "disagree": 0, "too_close_to_tell": 1}}, "PBEsol against r²SCAN+rVV10": {"on_each_member's_sign": {"agree": 6, "disagree": 0}, "on_each_pair's_order": {"agree": 15, "disagree": 0}, "mean_difference": -0.397, "mean_absolute_difference_as_percent_of_the_mean_size": 29.1, "mean_absolute_difference_in_changes_between_members_as_percent_of_their_mean_size": 9.9}, "LDA against r²SCAN+rVV10": {"on_each_member's_sign": {"agree": 6, "disagree": 0}, "on_each_pair's_order": {"agree": 15, "disagree": 0}, "mean_difference": -0.215, "mean_absolute_difference_as_percent_of_the_mean_size": 15.8, "mean_absolute_difference_in_changes_between_members_as_percent_of_their_mean_size": 4.3}, "HSE06 against r²SCAN+rVV10": {"on_each_member's_sign": {"agree": 6, "disagree": 0}, "on_each_pair's_order": {"agree": 14, "disagree": 0, "too_close_to_tell": 1}, "mean_difference": 0.877, "mean_absolute_difference_as_percent_of_the_mean_size": 64.3, "mean_absolute_difference_in_changes_between_members_as_percent_of_their_mean_size": 7.9}, "r²SCAN against r²SCAN+rVV10": {"on_each_member's_sign": {"agree": 5, "disagree": 0}, "on_each_pair's_order": {"agree": 10, "disagree": 0}, "mean_difference": -0.006, "mean_absolute_difference_as_percent_of_the_mean_size": 0.7, "mean_absolute_difference_in_changes_between_members_as_percent_of_their_mean_size": 1.5}}}, {"quantity": "the barrier to uniform reversal by the layered hexagonal structure, in meV per formula unit", "methods_and_checks": ["DFT, from structures that the learned potential PET-MAD proposed. Each semilocal functional has its own relaxations, and any other method is a single point on those of r²SCAN+rVV10. A barrier is its top over the starting state, so it leaves out the larger climb from any lower structure on the way. Barriers have no measured values. The nearest checks against measurements follow, for r²SCAN+rVV10. The steepest slope of a uniform reversal's energy against its polarisation, in stress-free cells, against alloy films' coercive fields: 4.0 times as large on 9 values (mark 50%). This missed our marks. In clamped AlScN it's 6 times. Films switch by nuclei and moving walls. That slope's relative changes, against those of coercive fields: the changes are 39% off; 12 of 14 go the right way. This met our marks."], "members": [{"member": "n = 0 (Ga48N48)", "r²SCAN+rVV10": 490.2, "r²SCAN": 495.4, "PBEsol": 468.1, "LDA": 487.0, "HSE06": 489.7, "RPA@r²SCAN": 488.3}, {"member": "n = 2 (Ga44Sr2Ge2N48)", "r²SCAN+rVV10": 479.8, "r²SCAN": 485.8, "PBEsol": 451.8, "LDA": 469.1, "HSE06": 482.6}, {"member": "n = 4 (Ga40Sr4Ge4N48)", "r²SCAN+rVV10": 455.2, "r²SCAN": 462.3, "PBEsol": 422.3, "LDA": 437.7, "HSE06": 461.4}, {"member": "n = 6 (Ga36Sr6Ge6N48)", "r²SCAN+rVV10": 432.9, "r²SCAN": 433.5, "PBEsol": 401.3, "LDA": 415.7, "HSE06": 438.9}, {"member": "n = 8 (Ga32Sr8Ge8N48)", "note": "The wurtzite phase isn't kept in r²SCAN.", "r²SCAN+rVV10": 443.4, "PBEsol": 406.1, "LDA": 421.0, "HSE06": 448.4}, {"member": "n = 12 (Ga24Sr12Ge12N48)", "note": "No value, as the reversed state had 1 of its 24 columns turn back."}], "agreement": {"margin": 2.0, "all methods": {"on_each_member's_sign": {"agree": 5, "disagree": 0}, "on_each_pair's_order": {"agree": 10, "disagree": 0}}, "PBEsol against r²SCAN+rVV10": {"on_each_member's_sign": {"agree": 5, "disagree": 0}, "on_each_pair's_order": {"agree": 10, "disagree": 0}, "mean_difference": -30.4, "mean_absolute_difference_as_percent_of_the_mean_size": 6.6, "mean_absolute_difference_in_changes_between_members_as_percent_of_their_mean_size": 23.4}, "LDA against r²SCAN+rVV10": {"on_each_member's_sign": {"agree": 5, "disagree": 0}, "on_each_pair's_order": {"agree": 10, "disagree": 0}, "mean_difference": -14.2, "mean_absolute_difference_as_percent_of_the_mean_size": 3.1, "mean_absolute_difference_in_changes_between_members_as_percent_of_their_mean_size": 29.9}, "HSE06 against r²SCAN+rVV10": {"on_each_member's_sign": {"agree": 5, "disagree": 0}, "on_each_pair's_order": {"agree": 10, "disagree": 0}, "mean_difference": 3.9, "mean_absolute_difference_as_percent_of_the_mean_size": 0.9, "mean_absolute_difference_in_changes_between_members_as_percent_of_their_mean_size": 11.0}, "r²SCAN against r²SCAN+rVV10": {"on_each_member's_sign": {"agree": 4, "disagree": 0}, "on_each_pair's_order": {"agree": 6, "disagree": 0}, "mean_difference": 4.73, "mean_absolute_difference_as_percent_of_the_mean_size": 1.0, "mean_absolute_difference_in_changes_between_members_as_percent_of_their_mean_size": 10.3}}}, {"quantity": "the barrier on the lowest free path found, in meV per formula unit", "methods_and_checks": ["DFT, from structures that the learned potential PET-MAD proposed. Each semilocal functional has its own relaxations, and any other method is a single point on those of r²SCAN+rVV10. A barrier is its top over the starting state, so it leaves out the larger climb from any lower structure on the way. On a free path the rows of atoms needn't reverse in step, so its barrier depends on the cell's size. The main method is r²SCAN+rVV10. The other methods have only the saddle that is highest in the main one. Barriers have no measured values. The nearest checks against measurements follow, for r²SCAN+rVV10. The steepest slope of a uniform reversal's energy against its polarisation, in stress-free cells, against alloy films' coercive fields: 4.0 times as large on 9 values (mark 50%). This missed our marks. In clamped AlScN it's 6 times. Films switch by nuclei and moving walls. That slope's relative changes, against those of coercive fields: the changes are 39% off; 12 of 14 go the right way. This met our marks."], "members": [{"member": "n = 0 (Ga48N48)", "r²SCAN+rVV10": 126.2, "r²SCAN": 120.0, "PBEsol": 118.5, "LDA": 126.6, "HSE06": 116.4}, {"member": "n = 2 (Ga44Sr2Ge2N48)", "r²SCAN+rVV10": 108.4, "r²SCAN": 102.9, "PBEsol": 101.7, "LDA": 108.6, "HSE06": 99.9}, {"member": "n = 4 (Ga40Sr4Ge4N48)", "r²SCAN+rVV10": 89.2, "r²SCAN": 84.0, "PBEsol": 83.6, "LDA": 89.5, "HSE06": 81.1}, {"member": "n = 6 (Ga36Sr6Ge6N48)", "r²SCAN+rVV10": 93.6, "r²SCAN": 89.2, "PBEsol": 88.0, "LDA": 93.3, "HSE06": 87.2}, {"member": "n = 8 (Ga32Sr8Ge8N48)", "note": "The wurtzite phase isn't kept in r²SCAN.", "r²SCAN+rVV10": 73.8, "PBEsol": 68.8, "LDA": 73.3, "HSE06": 67.6}, {"member": "n = 12 (Ga24Sr12Ge12N48)", "note": "No value, for a reason that its own record gives."}], "agreement": {"margin": 2.0, "all methods": {"on_each_member's_sign": {"agree": 5, "disagree": 0}, "on_each_pair's_order": {"agree": 10, "disagree": 0}}, "PBEsol against r²SCAN+rVV10": {"on_each_member's_sign": {"agree": 5, "disagree": 0}, "on_each_pair's_order": {"agree": 10, "disagree": 0}, "mean_difference": -6.12, "mean_absolute_difference_as_percent_of_the_mean_size": 6.2, "mean_absolute_difference_in_changes_between_members_as_percent_of_their_mean_size": 5.2}, "LDA against r²SCAN+rVV10": {"on_each_member's_sign": {"agree": 5, "disagree": 0}, "on_each_pair's_order": {"agree": 10, "disagree": 0}, "mean_difference": 0.02, "mean_absolute_difference_as_percent_of_the_mean_size": 0.3, "mean_absolute_difference_in_changes_between_members_as_percent_of_their_mean_size": 1.9}, "HSE06 against r²SCAN+rVV10": {"on_each_member's_sign": {"agree": 5, "disagree": 0}, "on_each_pair's_order": {"agree": 10, "disagree": 0}, "mean_difference": -7.8, "mean_absolute_difference_as_percent_of_the_mean_size": 7.9, "mean_absolute_difference_in_changes_between_members_as_percent_of_their_mean_size": 7.5}, "r²SCAN against r²SCAN+rVV10": {"on_each_member's_sign": {"agree": 4, "disagree": 0}, "on_each_pair's_order": {"agree": 6, "disagree": 0}, "mean_difference": -5.32, "mean_absolute_difference_as_percent_of_the_mean_size": 5.1, "mean_absolute_difference_in_changes_between_members_as_percent_of_their_mean_size": 4.5}}}, {"quantity": "the polarisation that reverses by the layered hexagonal structure, in μC/cm²", "methods_and_checks": ["DFT, from structures that the learned potential PET-MAD proposed. Each semilocal functional has its own relaxations, and any other method is a single point on those of r²SCAN+rVV10. The nearest checks against measurements follow, for r²SCAN+rVV10. The polarisation, against the remanent one of AlScN, AlBN, AlYN, AlGdN, GaScN and ZnMgO films: 7% off on 15 values (mark 10%); the changes are 37% off; 6 of 6 go the right way. This met our marks."], "members": [{"member": "n = 0 (Ga48N48)", "r²SCAN+rVV10": 134.2, "r²SCAN": 133.5, "PBEsol": 133.7, "LDA": 136.6}, {"member": "n = 2 (Ga44Sr2Ge2N48)", "r²SCAN+rVV10": 131.7, "r²SCAN": 131.0, "PBEsol": 131.2, "LDA": 134.0}, {"member": "n = 4 (Ga40Sr4Ge4N48)", "r²SCAN+rVV10": 129.7, "r²SCAN": 129.1, "PBEsol": 129.2, "LDA": 131.8}, {"member": "n = 6 (Ga36Sr6Ge6N48)", "r²SCAN+rVV10": 126.2, "r²SCAN": 125.5, "PBEsol": 125.7, "LDA": 128.3}, {"member": "n = 8 (Ga32Sr8Ge8N48)", "note": "The wurtzite phase isn't kept in r²SCAN.", "r²SCAN+rVV10": 122.9, "PBEsol": 122.4, "LDA": 125.1}, {"member": "n = 12 (Ga24Sr12Ge12N48)", "note": "No value, as the reversed state had 1 of its 24 columns turn back."}], "agreement": {"margin": 0.3, "all methods": {"on_each_member's_sign": {"agree": 5, "disagree": 0}, "on_each_pair's_order": {"agree": 10, "disagree": 0}}, "PBEsol against r²SCAN+rVV10": {"on_each_member's_sign": {"agree": 5, "disagree": 0}, "on_each_pair's_order": {"agree": 10, "disagree": 0}, "mean_difference": -0.5, "mean_absolute_difference_as_percent_of_the_mean_size": 0.4, "mean_absolute_difference_in_changes_between_members_as_percent_of_their_mean_size": 0.0}, "LDA against r²SCAN+rVV10": {"on_each_member's_sign": {"agree": 5, "disagree": 0}, "on_each_pair's_order": {"agree": 10, "disagree": 0}, "mean_difference": 2.22, "mean_absolute_difference_as_percent_of_the_mean_size": 1.7, "mean_absolute_difference_in_changes_between_members_as_percent_of_their_mean_size": 2.8}, "r²SCAN against r²SCAN+rVV10": {"on_each_member's_sign": {"agree": 4, "disagree": 0}, "on_each_pair's_order": {"agree": 6, "disagree": 0}, "mean_difference": -0.675, "mean_absolute_difference_as_percent_of_the_mean_size": 0.5, "mean_absolute_difference_in_changes_between_members_as_percent_of_their_mean_size": 1.2}}}]}